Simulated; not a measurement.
{"formula": "KNa2NiO2", "space_group": "I4/mmm", "property": "refractive index and optical absorption", "method": {"name": "r²SCAN by independent particles, moved to HSE06's gap, without excitons, local fields, phonons or spin–orbit coupling", "program": "dft", "known_error": "We have no test on magnets, and in our tests on 54 other crystals with direct gaps over 1.2 eV, it missed the refractive index measured below the gap by 3% on average."}, "notes": ["The onsets share the error of HSE06's gap. In our tests on 44 magnetic insulators of 3d metals, HSE06 missed the measured gap, mostly an edge of absorption, by 0.7 eV on average, and was usually too wide.", "The remaining notes are on the crystal's structure and ground state.", "r²SCAN can choose the wrong magnetic order, or give one to a crystal that really has none."], "caution": "Some of these results are doubtful; see the notes after them.", "values": {"refractive_index_at_long_wavelengths": 1.78, "electronic_permittivity": 3.17, "refractive_index_at_589_nm": 1.84, "refractive_index_at_589_nm_by_polarisation": {"across c": 1.82, "along c": 1.88}, "birefringence_at_long_wavelengths": 0.088, "birefringence_at_589_nm": 0.104, "abbe_number": 17, "onset_of_direct_absorption_at_1_per_μm_eV": 3.0, "onset_above_band_gap_eV": 0.05, "onset_of_direct_absorption_at_10_per_μm_eV": 3.09, "direct_absorption_at_589_nm_per_μm": 0, "efficiency_of_an_ideal_solar_cell_0.5_μm_thick_by_direct_absorption_percent": 2.3}, "structure": {"cell": {"a": 4.621, "c": 9.083}, "sites": [["K", "2a", 0, 0, 0], ["Na", "4d", 0, 0.5, 0.25], ["Ni", "2b", 0, 0, 0.5], ["O", "4e", 0, 0, 0.3069]], "relaxed_in": "r²SCAN", "starting_structure": "a calculated one from the Materials Cloud three-dimensional crystals database, as copied in the data set Massive Atomic Diversity"}, "ground_state": {"method": "r²SCAN", "program": "dft", "energy_above_hull_meV_per_atom": 18, "magnetic_order": "antiferromagnetic", "kind_of_order_is_decided_in_this_method": false}, "notes_on_the_results": {"notes": ["Every transition is moved up by 2.10 eV, which makes the least direct gap 3.00 eV, as in HSE06. The band gap in HSE06 is 2.96 eV, and without phonons nothing is absorbed between the two.", "The transition across r²SCAN's least direct gap is forbidden or nearly so: its Kane energy 2|p|²/m is under 0.01 eV. No transition at that point up to 3.0 eV higher has a mean Kane energy of 1 eV. But absorption is strong just above that gap, so the transition across the least direct gap doesn't describe the edge.", "Some polarisation reaches 1 per μm at 3.00 eV, but from 3.18 to 3.48 eV none does, and only at 4.57 eV do they all. By axis, it is first reached at 3.00 eV across c and 3.01 eV along c. In between, the strongest absorption falls back to 0.00 per μm, at 3.29 eV.", "Up to 10 eV, the mean ε₂, smoothed by 0.1 eV, has 5 peaks, of which the lowest in energy and the most prominent are 0.25 at 3.6 eV, 5.4 at 6.0 eV, 3.0 at 8.8 eV and 2.9 at 9.8 eV.", "Sunlight (AM1.5G) offers 2.1 mA/cm² above the band gap of 2.96 eV, of which a film 500 nm thick on a mirror, with no reflection at its front, absorbs 0.9. With only the radiative loss of a perfect absorber with that gap, a film's efficiency would be 2.3%. That is as uncertain as the absorption near the edge.", "The shift exceeds the gap that it corrects, so the strength of the absorption near the edge is uncertain. Where that absorption is strong, the index is uncertain too, even at long wavelengths. In a magnet one shift for all transitions is crude, and those within an ion's own shell, which colour many such crystals, are missing. Its magnetic order, with its orbitals, has less symmetry than the given structure, and so adds to any difference between polarisations. Domains, or warmth, would average that part out.", "The order of its spins splits polarisations that the given structure makes alike, so the spread of the onsets is unsure, and the birefringence may owe something to that order.", "A weaker band lies below the main absorption, and the onset at 1 per μm may be either's.", "The remaining notes are on the crystal's structure and ground state.", "The magnetic order is undecided, since the lowest states are too close to rank with confidence.", "The gap depends on the order: in r²SCAN and on the same k-points, another state, with a net moment of 1.0 μB per formula unit, has a gap that is 0.10 eV narrower.", "In its magnetic order, a distortion shifts atoms by up to 0.03 Å, which is averaged out in the structure that is given.", "Without a U, the gap in r²SCAN of a compound with moments on an open d shell can be several times too narrow."]}, "run_times": {"this_property": ["HSE06 single point with band energies (12 atoms, 50 k-points, bands at 4 k-points, spin-polarised): 36 s on 16 vCPUs (AMD EPYC).", "r²SCAN single point with independent-particle optics (12 atoms, 256 k-points, 108 bands, k·p interpolation between the k-points, spin-polarised): 57 s on 16 vCPUs (AMD EPYC).", "r²SCAN single point with independent-particle optics (12 atoms, 256 k-points, 1 k-point for the optics, 27 empty bands, spin-polarised): 72 s on 16 vCPUs (AMD EPYC).", "Together these used 44 vCPU-minutes."]}}